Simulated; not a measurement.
{"formula": "GaAl3As4", "space_group": "P-43m", "property": "point defect", "of": {"defect": "Mg on Ga's site"}, "method": {"name": "DD-RSH-CAM supercell at one k-point, with the atoms held where r²SCAN left them after a search in PBEsol, and corrected for its size", "program": "VASP 6.6.1, with our DFT code for the band gap and the permittivities, and pydefect 0.10.1 for the correction", "known_error": "Four deep acceptors' levels were 0.4 to 1.2 eV deeper than measured."}, "notes": ["Charges from +1 to −1 were calculated, in a supercell of 48 atoms whose images lie 9.8 Å apart. There, at one mean-value k-point, away from Γ, VASP relaxed six defect structures with PBEsol, and then, with r²SCAN, the best at each charge that the defect held. A relaxation stops, often at its first step in the second functional, once it is predicted to gain under 4 meV more in the first or 8 meV in the second, and that gain is counted. One that runs out of steps may have up to 50 meV left. The size correction (after Kumagai and Oba) uses a static permittivity of 11.0.", "Only the nearest neighbours are listed, so longer bonds may be left out.", "A shallow level's depth isn't the hybrid's own, since the model takes its mass and permittivity from the study in r²SCAN.", "The remaining notes are on the crystal's structure and ground state.", "The gap in r²SCAN is typically 20 to 30% too narrow, by our tests."], "caution": "Some of these results are doubtful; see the notes after them.", "structure": {"cell": {"a": 5.677}, "sites": [["Ga", "1a", 0, 0, 0], ["Al", "3c", 0, 0.5, 0.5], ["As", "4e", 0.2504, 0.2504, 0.2504]], "relaxed_in": "r²SCAN", "starting_structure": "an ordered model of a disordered alloy, made by putting other elements into a structure from the Materials Project or the Crystallography Open Database and relaxing it with the learned potential PET-OMat"}, "values": {"host_band_gap_eV": 2.11, "stable_charges": [0, -1], "transition_levels": [{"charges": "0/-1", "above_valence_band_eV": 0.07, "below_conduction_band_eV": 2.04, "kind": "shallow acceptor"}]}, "ground_state": {"method": "r²SCAN", "program": "our DFT code", "energy_above_hull_meV_per_atom": 3, "magnetic_order": "none"}, "notes_on_the_results": {"notes": ["VASP then ran DD-RSH-CAM on two of the defect's structures and on the perfect cell, with the atoms held. Those are the states that were stable in r²SCAN or might become so, and the hybrid hasn't tested any other charge. The valence-band top is the perfect cell's highest level, moved by r²SCAN's step from its k-point to the true top, and the gap of 2.1 eV is DD-RSH-CAM's by our DFT code. DD-RSH-CAM's share of exact exchange falls from 100% at short range to 11% at long range, which is the inverse of the crystal's electronic permittivity, and is half way between at 0.4 Å.", "As the Fermi level rises through the gap, the defect's charge goes from 0 to −1. (0/−1) is shallow: no deeper state of its hole was found, and a hydrogen-like model with a calculated band mass of 0.67 free-electron masses binds it by roughly 0.075 eV. No positive state was found to be stable in the gap.", "Counting from the valence-band top, the study from r²SCAN's energies, in HSE06's gap of 1.9 eV, has (0/−1) shallow, about 0.075 eV from the valence-band top by a hydrogen-like model.", "At a charge of −1, it has 4 As at 2.55 Å, where Ga had 4 As at 2.46 Å.", "In DD-RSH-CAM some of the charge is in a band at a charge of 0, so that state is left out.", "These further numbers aren't settled. A state at a charge of 0 isn't counted, since some of the charge is in a band. If it is counted, then by DD-RSH-CAM's own states, at 0 and −1, (0/−1) lies 0.02 eV above the valence-band top. The energy of so spread a hole depends on the cell. At its one k-point, the perfect crystal's highest filled level lies 0.52 eV below the valence-band top, and the hole gains up to 0.20 eV by exchange with itself."]}, "run_times": {"this_property": ["Our DFT code, r²SCAN DFPT permittivity and Born charges with their ground state (8 atoms, 5×5×5 k-mesh, 5×5×5 k-mesh for the density and further k-points of its own for the field's response): 31 s on 4 vCPUs (AMD EPYC).", "Our DFT code, RPA@r²SCAN dielectric matrix at one q-point with its ground state (8 atoms, 4 k-points, 763 empty bands, 150 eV screening cutoff): 10 s on 16 vCPUs (AMD EPYC).", "Our DFT code, DD-RSH-CAM single point (8 atoms, 54 k-points): 17 s on 16 vCPUs (AMD EPYC).", "Our DFT code, DD-RSH-CAM's screened stand-in single point with band energies (8 atoms, 54 k-points, bands at 1 k-point): 25 s on 16 vCPUs (AMD EPYC).", "Our DFT code, r²SCAN single point (8 atoms, 54 k-points): 6 s on 4 vCPUs (AMD EPYC).", "Our DFT code, HSE06 single point with band energies (8 atoms, 54 k-points, bands at 1 k-point): 14 s on 16 vCPUs (AMD EPYC).", "Our DFT code, r²SCAN single point with band energies (8 atoms, 5×5×5 k-mesh, bands at 4 k-points): 4 s on 4 vCPUs (AMD EPYC).", "Our DFT code, r²SCAN DFPT Γ-point phonons, permittivity and Born charges with their ground state (8 atoms, 5×5×5 k-mesh, 5×5×5 k-mesh for the density and further k-points of its own for the field's response): 24 s on 16 vCPUs (AMD EPYC).", "pydefect, finite-size charge corrections, 6 runs: 2 to 3 s each on 4 vCPUs (AMD EPYC), summing to 13 s.", "Its runs, timed or not, include those on the perfect crystal, and the semilocal search for the defect's structures."]}}